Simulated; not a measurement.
{"formula": "GaGeTe", "space_group": "R-3m", "property": "point defect", "of": {"defect": "Ga vacancy"}, "method": {"name": "HSE06 supercell at one k-point, with the atoms held where r²SCAN+rVV10 left them after a search in PBEsol, and corrected for its size", "program": "VASP 6.6.1, with our DFT code for the band gap and the permittivities, and pydefect 0.10.1 for the correction", "known_error": "This sort of defect wasn't checked systematically, but donors' levels deeper than 0.1 eV were 0.3 eV from measured ones on average, and anion vacancies' 0.5 eV."}, "notes": ["Only the nearest neighbours are listed, so longer bonds may be left out.", "A shallow level's depth isn't the hybrid's own, since the model takes its mass and permittivity from the study in r²SCAN.", "The remaining notes are on the crystal's structure and ground state.", "Without spin–orbit coupling, a narrow gap in r²SCAN+rVV10 of a compound of Sb, Te, Hg or Tl can be too wide as well as too narrow."], "caution": "Some of these results are doubtful; see the notes after them.", "values": {"host_band_gap_eV": 0.9, "stable_charges": [0, -1, -3], "further_charges_may_be_stable": true, "transition_levels": [{"charges": "0/-1", "above_valence_band_eV": 0.03, "below_conduction_band_eV": 0.87, "kind": "shallow acceptor"}, {"charges": "-1/-3", "above_valence_band_eV": 0.8, "below_conduction_band_eV": 0.1}]}, "structure": {"cell": {"a": 4.05, "c": 35.078}, "sites": [["Ga", "6c", 0, 0, 0.2472], ["Ge", "6c", 0, 0, 0.178], ["Te", "6c", 0, 0, 0.3835]], "relaxed_in": "r²SCAN+rVV10", "starting_structure": "a calculated one from the Materials Project"}, "ground_state": {"method": "r²SCAN+rVV10", "program": "our DFT code", "energy_above_hull_meV_per_atom": 0, "magnetic_order": "none"}, "notes_on_the_results": {"notes": ["Charges from +3 to −3 were calculated, in a supercell of 48 atoms whose images lie 10.7 Å apart. There, at one mean-value k-point, away from Γ, VASP relaxed 18 defect structures with PBEsol, and then, with r²SCAN+rVV10, the best at each charge that the defect held. A relaxation stops, often at its first step in the second functional, once it is predicted to gain under 4 meV more in the first or 8 meV in the second, and that gain is counted. One that runs out of steps may have up to 50 meV left. The size correction (after Kumagai and Oba) uses a static permittivity of 8.3 to 12.7 by axis, from our DFT code's perturbation theory with r²SCAN. That functional gives this crystal a direct gap of only 0.55 eV, so the permittivity is a rough one, from a coarse k-mesh that avoids the points of high symmetry.", "VASP then ran HSE06 on four of the defect's structures and on the perfect cell, with the atoms held. Those are the states that were stable in r²SCAN or might become so, and the hybrid hasn't tested any other charge. The valence-band top is the perfect cell's highest level, moved by r²SCAN's step from its k-point to the true top, and the gap of 0.9 eV is HSE06's by our DFT code. These values leave out spin–orbit coupling, which narrows the ground state's gap by 0.07 eV.", "As the Fermi level rises through the gap, the defect's charge goes from 0 to −1, then −3. (0/−1) is shallow: no deeper state of its hole was found, and a hydrogen-like model with a calculated band mass of 0.22 free-electron masses binds it by roughly 0.025 eV. (−1/−3) lies 0.80 eV above the valence-band top and 0.10 eV below the conduction-band bottom. It takes more than one electron at once, but there the charge −2 lies 0.05 eV higher, so near that a negative U isn't shown. No positive state was found to be stable in the gap.", "Counting from the valence-band top, the study from r²SCAN+rVV10's energies, in the same gap, has (0/−1) shallow, about 0.025 eV from the valence-band top by a hydrogen-like model; (−1/−2) at 0.64 eV; (−2/−3) at 0.67 eV.", "At a charge of −1, one Te atom nearby moves 1.2 Å towards the site, and then has 2 Ga at 2.68 Å and 1 Ge at 2.89 Å. At a charge of −3, its nearest Ge (at first 2.43 Å away) moves about 0.5 Å inwards, and its 3 nearest Te (at first 2.66 Å away) move about 0.1 Å inwards.", "That near the conduction-band bottom, and at so high a charge, (−1/−3) may not lie in the gap at all, given the error of the correction for the cell's size.", "The study in r²SCAN has these doubts, which the hybrid hasn't tested. Two or more of the vacancy's holes can bond the anions around it in many ways, and the search began from few of those. In our tests on cations' vacancies a wider one lowered some states by over 1 eV, and changed the stable charges of 25 of 38, mostly by adding a positive one low in the gap. So at the charges that hold that many holes the energy may be too high, and a stable charge or a level may be missing or wrong."]}, "run_times": {"this_property": ["Our DFT code, r²SCAN single point, 2 runs (6 atoms): 6 s (64 k-points) and 7 s (338 k-points) on 4 vCPUs (AMD EPYC).", "Our DFT code, r²SCAN single point with band energies, 3 runs (6 atoms): from 7 s (98 k-points, bands at 4 k-points) to 13 s (169 k-points, bands at 88 k-points) on 4 vCPUs (AMD EPYC), summing to 29 s.", "Our DFT code, HSE06 single point with band energies (6 atoms, 100 k-points, bands at 2 k-points): 15 min on 16 vCPUs (AMD EPYC).", "Our DFT code, r²SCAN DFPT permittivity and Born charges with their ground state (6 atoms, 64 k-points): 5.6 min on 4 vCPUs (AMD EPYC).", "Our DFT code, r²SCAN DFPT Γ-point phonons with their ground state (6 atoms, 64 k-points): 9.0 min on 4 vCPUs (AMD EPYC).", "pydefect, finite-size charge corrections, 22 runs: 2 to 3 s each on 4 vCPUs, summing to 49 s.", "Its runs, timed or not, include those on the perfect crystal, and the semilocal search for the defect's structures."]}}